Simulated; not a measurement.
{"formula": "Rb2KInH6", "space_group": "Fm-3m", "property": "orbital make-up of the electronic states", "method": {"name": "r²SCAN, with Löwdin's projections of the states", "program": "our DFT code", "known_error": "In our tests on 61 crystals, our DFT code and VASP agreed within 0.05 eV on a centre and 1 point on a share nine times in ten, but another choice of orbitals often changes a share by 10 to 60% of itself, and typically moves a centre by 0.1 eV, or by 0.3 for an early metal's d and 0.7 for a metal's p."}, "notes": ["Our DFT code projects the states on free atoms' orbitals, made orthogonal by Löwdin's method, and our own script averages over energy, so counts and shares are approximate.", "A shell's centre is the mean energy of the middle 80% of its filled states, over all its element's atoms, and its marks are the means around their 10% and 90% points. Its count includes its share of the bonds, so a formally empty shell has one too.", "The shares of the highest filled and the lowest empty state are means over any states that are degenerate with them. Those within 0.3 eV can differ, since a flatter band nearby can outweigh that state.", "These states are calculated without spin–orbit coupling, which would split In 5p and Rb 4p.", "The remaining notes are on the crystal's structure and ground state.", "The gap in r²SCAN is typically 20 to 30% too narrow, by our tests."], "caution": "Some of these results are doubtful; see the notes after them.", "values": {"filled_shells": {"Rb 4p": {"electrons_per_atom": 6.0, "centre_eV": -10.95, "lower_mark_eV": -11.0, "upper_mark_eV": -10.9}, "K 3p": {"electrons_per_atom": 6.0, "centre_eV": -13.22, "lower_mark_eV": -13.3, "upper_mark_eV": -13.2}, "In 5s": {"electrons_per_atom": 0.9, "centre_eV": -5.82, "lower_mark_eV": -6.0, "upper_mark_eV": -5.8}, "In 5p": {"electrons_per_atom": 2.1, "centre_eV": -2.45, "lower_mark_eV": -3.4, "upper_mark_eV": -2.3}, "H 1s": {"electrons_per_atom": 1.4, "centre_eV": -1.63, "lower_mark_eV": -4.7, "upper_mark_eV": -0.1}}, "shares_within_0.3_eV_of_the_valence_band_top_percent": {"H 1s": 93, "the rest": 7}, "shares_within_0.3_eV_of_the_conduction_band_bottom_percent": {"In 5s": 49, "H 1s": 3, "In 5p": 1, "the rest": 47}, "shares_of_the_highest_filled_state_percent": {"H 1s": 94, "the rest": 6}, "shares_of_the_lowest_empty_state_percent": {"In 5s": 50, "H 1s": 2, "the rest": 48}}, "structure": {"cell": {"a": 8.975}, "sites": [["Rb", "8c", 0.25, 0.25, 0.25], ["K", "4a", 0, 0, 0], ["In", "4b", 0.5, 0.5, 0.5], ["H", "24e", 0.2824, 0, 0]], "relaxed_in": "r²SCAN", "starting_structure": "a calculated one from the Alexandria database"}, "ground_state": {"method": "r²SCAN", "program": "our DFT code", "energy_above_hull_meV_per_atom": 28, "magnetic_order": "none"}, "notes_on_the_results": {"notes": ["Energies are from the valence-band top, and states are counted down to −12 eV, or −17 for Rb 4p, K 3p, In 5s and In 5p. A shell may have gaps between its marks, so its centre is a mean and needn't be a level. Weight in a distant band can pull a mark far out, and the centre too.", "The highest energy at which Rb 4p holds most of the states is −10.81 eV, and the next band begins 4.60 eV above that. The highest energy at which K 3p holds most of the states is −13.16 eV, and the next band begins 2.05 eV above that.", "The rest of the states lies in shells that aren't named, such as most elements' outer s, or in no orbital, as between the atoms. At the conduction-band bottom it is so large that the named shells are a poor description. Most metals' empty p shells aren't projected on, so their neighbours' counts and shares take in part of that weight."]}, "run_times": {"this_property": ["Our DFT code, r²SCAN single point with density of states (10 atoms, 5×5×5 k-mesh, 11×11×11 k-mesh for the density of states): 5 s on 16 vCPUs (Intel Xeon)."]}}